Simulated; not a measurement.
{"formula": "Mg5MnCl12", "space_group": "C2/m", "property": "relaxed structure and formation energy", "method": {"name": "r²SCAN+U+rVV10 (U = 1.7 eV on Mn)", "program": "dft", "known_error": "On oxides and halides with a U in our tests, it missed measured formation enthalpies by 0.03 eV per atom and volumes by 2% on average. Its competing phases and elements may have used any of our builds. Put on one zero, their energies agreed within 0.13 meV per atom in nine of ten, but about one magnetic run in fifty ended in another state."}, "notes": ["A learned potential took the relaxation's first steps, and DFT finished it. No distortion of lower symmetry was looked for, except any that an order of spins or orbitals brings, so the crystal may be unstable against one.", "The hull is built from a list of measured and predicted phases of these elements, in the same method. Most of those were relaxed by a learned potential and then loosely by DFT, which in a few left the potential's cell as it was.", "The energies of the metals with a U, and of O₂, F₂ and Cl₂, each have a shift that is fitted to measured formation enthalpies.", "A label such as Mg1 counts that element's sites, in the structure's order.", "The formation energy is relative to hcp Mg, Mn's fitted energy and Cl₂'s fitted energy.", "Our list of phases has no other structure of this formula, so none was compared.", "In our tests on five chlorides and bromides, the gap in r²SCAN with a U was up to 1.5 eV too narrow.", "r²SCAN+U+rVV10 can choose the wrong magnetic order, or give one to a crystal that really has none."], "caution": "Some of these results are doubtful; see the notes after them.", "values": {"formation_energy_eV_per_atom": -2.068, "energy_above_hull_meV_per_atom": 1, "band_gap_eV": 4.69, "density_g_per_cm3": 2.5, "volume_Å3_per_atom": 22.23, "magnetic_order": "ferromagnetic", "kind_of_order_is_decided_in_this_method": false, "net_moment_μB_per_formula_unit": 5.0, "dimensions_of_bonding": 2, "is_polar": false, "nearest_neighbours_Å": {"Mg–Cl": 2.5, "Mn–Cl": 2.54}, "neighbours": {"Mg1, Mg2 and Mg3": "6 Cl at 2.50 Å [MgCl₆ octahedron, angles 87 to 93°]", "Mn": "6 Cl at 2.54 Å [MnCl₆ octahedron, angles 87 to 93°]", "Cl1 and Cl4": "2 Mg at 2.50 Å and 1 Mn at 2.54 Å", "Cl2 and Cl3": "3 Mg at 2.50 Å"}, "shortest_distances_of_other_pairs_Å": {"Mg–Mg": 3.63, "Mg–Mn": 3.63}, "lowest_mixture_of_other_formulas": [{"formula": "MgCl2", "space_group": "R-3m", "share_of_atoms": 0.833, "formation_energy_eV_per_atom": -2.155, "structure_is_from": "the Materials Project"}, {"formula": "MnCl2", "space_group": "R-3m", "share_of_atoms": 0.167, "formation_energy_eV_per_atom": -1.635, "structure_is_from": "the Materials Project"}], "energy_above_that_mixture_meV_per_atom": 1}, "structure": {"cell": {"a": 6.294, "b": 10.902, "c": 11.847, "beta": 100.19}, "sites": [["Mg", "2a", 0, 0, 0], ["Mg", "4g", 0, 0.3334, 0], ["Mg", "4h", 0, 0.1667, 0.5], ["Mn", "2d", 0, 0.5, 0.5], ["Cl", "4i", 0.2012, 0, 0.6184], ["Cl", "4i", 0.3724, 0, 0.1171], ["Cl", "8j", 0.1278, 0.1666, 0.8831], ["Cl", "8j", 0.2085, 0.3309, 0.6184]], "relaxed_in": "r²SCAN+U+rVV10 (U = 1.7 eV on Mn)", "before_relaxation": {"source": "a calculated one from the Alexandria database", "space_group": "C2/m", "cell": {"a": 6.367, "b": 11.032, "c": 13.303, "beta": 90.05}, "sites": [["Mg", "2a", 0, 0, 0], ["Mg", "4g", 0, 0.3333, 0], ["Mg", "4h", 0, 0.1666, 0.5], ["Mn", "2d", 0, 0.5, 0.5], ["Cl", "4i", 0.1638, 0, 0.6039], ["Cl", "4i", 0.3335, 0, 0.1031], ["Cl", "8j", 0.1664, 0.1667, 0.8969], ["Cl", "8j", 0.1682, 0.3319, 0.6038]]}}, "notes_on_the_results": {"notes": ["The lowest orders that were compared lie within 1 meV per magnetic atom of each other, so in this method the crystal would order only below about 10 K, if at all, unless other pairs of spins couple more strongly.", "Through their 6 Cl, Mg1 and Mg2 each share edges with 6 Mg. Through its 6 Cl, Mg3 shares edges with 3 Mg and 3 Mn. Through its 6 Cl, Mn shares edges with 6 Mg.", "The strongest bonds, judged by their lengths, form layers, and the shortest contact between those is Cl–Cl at 3.72 Å.", "The magnetic order is undecided, since the lowest states are too close to rank with confidence.", "Occupations of the d shells' natural orbitals, out of 1 for each spin, with U = 1.7 eV on Mn: Mn, majority 1.00 × 5 and minority 0.10 × 2, 0.02 × 3.", "Whether the band gap is direct is left open, since the calculated cell is nearly 3 copies of a smaller one, whose bands it folds together."]}, "run_times": {"relaxation_and_ground_state": ["The learned potential PET-OMat, first guess at the structure, which DFT may not use (18 atoms): 7 s on 4 vCPUs (Intel Xeon).", "r²SCAN+U+rVV10 single point, 13 runs (spin-polarised): from 5 s (36 atoms, 8 k-points, light settings) to 26 s (36 atoms, 25 k-points, light settings) on 16 vCPUs, summing to 2.5 min.", "r²SCAN+U+rVV10 single point (18 atoms, 16 k-points, spin-polarised, light settings): 22 s on 4 vCPUs (Intel Xeon).", "r²SCAN+U+rVV10 relaxation, 5 runs (spin-polarised): from 12 s (18 atoms, 32 k-points, 2 steps) to 39 s (36 atoms, 48 k-points, 2 steps) on 16 vCPUs, summing to 1.9 min.", "r²SCAN+U+rVV10 single point with band energies, 2 runs (18 atoms, 96 k-points, spin-polarised): 23 s (bands at 70 k-points) and 26 s (bands at 72 k-points) on 16 vCPUs.", "Together these used 85 vCPU-minutes."]}}